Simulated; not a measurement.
{"formula": "Sn3SbTe2", "space_group": "I4mm", "property": "orbital make-up of the electronic states", "method": {"name": "r²SCAN+rVV10, with Löwdin's projections of the states", "program": "our DFT code", "known_error": "In our tests on 61 crystals, our DFT code and VASP agreed within 0.05 eV on a centre and 1 point on a share nine times in ten, but another choice of orbitals often changes a share by 10 to 60% of itself, and typically moves a centre by 0.1 eV, or by 0.3 for an early metal's d and 0.7 for a metal's p."}, "notes": ["Our DFT code projects the states on free atoms' orbitals, made orthogonal by Löwdin's method, and our own script averages over energy, so counts and shares are approximate.", "A shell's centre is the mean energy of the middle 80% of its filled states, over all its element's atoms, and its marks are the means around their 10% and 90% points. Its count includes its share of the bonds, so a formally empty shell has one too.", "Energies are from the Fermi level, and states are counted down to −17 eV. A shell may have gaps between its marks, so its centre is a mean and needn't be a level. Weight in a distant band can pull a mark far out, and the centre too.", "Densities of states are of both spins, and are converged to about 5%, except beside narrow peaks and in dips. Those at the Fermi level are averaged over about 0.1 eV, so beside a steep edge they take in its tail.", "The rest of the states lies in shells that aren't named, such as most elements' outer s, or in no orbital, as between the atoms.", "These states are calculated without spin–orbit coupling, which would split Sb 5p, Sn 5p and Te 5p."], "values": {"filled_shells": {"Sn 5s": {"electrons_per_atom": 1.8, "centre_eV": -6.5, "lower_mark_eV": -9.9, "upper_mark_eV": -1.3}, "Sn 5p": {"electrons_per_atom": 2.1, "centre_eV": null, "lower_mark_eV": null, "upper_mark_eV": -1.0}, "Sb 5s": {"electrons_per_atom": 1.7, "centre_eV": -9.18, "lower_mark_eV": -10.5, "upper_mark_eV": -4.7}, "Sb 5p": {"electrons_per_atom": 3.4, "centre_eV": -2.77, "lower_mark_eV": -7.1, "upper_mark_eV": -0.6}, "Te 5s": {"electrons_per_atom": 1.8, "centre_eV": -11.58, "lower_mark_eV": -12.5, "upper_mark_eV": -7.1}, "Te 5p": {"electrons_per_atom": 4.3, "centre_eV": -3.14, "lower_mark_eV": -6.7, "upper_mark_eV": -1.0}}, "states_at_the_fermi_level_per_eV_per_atom": 0.33, "mean_states_per_eV_per_atom_in_ranges_from_the_fermi_level": {"−1.5 to 0 eV": 0.46, "−0.3 to 0 eV": 0.33, "0 to 0.3 eV": 0.37, "0 to 1.5 eV": 0.35}, "shares_at_the_fermi_level_percent": {"Sb 5p": 27, "Sn 5p": 25, "Te 5p": 23, "Sn 5s": 19, "Te 5s": 2, "Sb 5s": 2, "the rest": 3}, "states_at_the_fermi_level_per_eV_per_atom_of_its_element": {"Sn 5s": 0.12, "Sn 5p": 0.16, "Sb 5s": 0.034, "Sb 5p": 0.54, "Te 5s": 0.021, "Te 5p": 0.23}}, "structure": {"cell": {"a": 4.39, "c": 19.048}, "sites": [["Sn", "2a", 0, 0, 0], ["Sn", "2a", 0, 0, 0.3256], ["Sn", "2a", 0, 0, 0.6612], ["Sb", "2a", 0, 0, 0.1675], ["Te", "2a", 0, 0, 0.5023], ["Te", "2a", 0, 0, 0.8364]], "relaxed_in": "r²SCAN+rVV10", "starting_structure": "a calculated one from the Alexandria database"}, "ground_state": {"method": "r²SCAN+rVV10", "program": "our DFT code", "energy_above_hull_meV_per_atom": 23, "magnetic_order": "none"}, "notes_on_the_results": {"notes": ["Part of Sn 5p lies far down, among the s bands, which pull its lower mark down to −10.4 eV, and can pull its centre too, which comes out at −3.67 eV, so neither is given as a value.", "Within 1.5 eV of the Fermi level the density of states, per eV and atom and averaged over about 0.1 eV, is highest (0.69) at +1.40 eV. Within 1.5 eV of the Fermi level it is lowest (0.032) at +0.70 eV."]}, "run_times": {"this_property": ["Our DFT code, r²SCAN+rVV10 single point with density of states (6 atoms, 8×8×8 k-mesh, 15×15×15 k-mesh for the density of states): 36 s on 16 vCPUs (AMD EPYC)."]}}